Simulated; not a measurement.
{"formula": "BaCu5Au7", "space_group": "Imm2", "property": "Bader charges", "method": {"name": "r²SCAN, with Bader's analysis of the density", "program": "our DFT code", "known_error": "In our tests on over 100 crystals, our DFT code's and VASP's mean charges of an element differed by 0.01 e in the median, and by about 0.3 e at most, in perchlorates, where our DFT code's match a calculation with all the electrons."}, "notes": ["Sites are numbered by element in the order of the structure's list, and are given only where an element's atoms differ by 0.05 e or more.", "A Bader charge is not an oxidation state: in a salt it's usually smaller, and in an alloy it also counts how the atoms share the space.", "Our own script averages the atoms' charges, and gives any maximum of the density on a bond between two like atoms of a non-metal or metalloid to those atoms.", "Electrons between the atoms, as in an electride, count as an atom's unless the density has a maximum there.", "The values leave out spin–orbit coupling."], "values": {"mean_charges_e": {"Ba": 1.32, "Cu": 0.23, "Au": -0.35}, "charges_of_unlike_sites_e": {"Cu1": 0.18, "Cu2": 0.24, "Au1": -0.24, "Au2": -0.38, "Au3": -0.37, "Au4": -0.43, "Au5": -0.3}, "mean_basin_volumes_Å3": {"Ba": 21.6, "Cu": 12.2, "Au": 19.8}}, "structure": {"cell": {"a": 5.287, "b": 9.133, "c": 9.15}, "sites": [["Ba", "2a", 0, 0, 0], ["Cu", "2b", 0, 0.5, 0.259], ["Cu", "8e", 0.248, 0.255, 0.2481], ["Au", "2a", 0, 0, 0.3462], ["Au", "2a", 0, 0, 0.6596], ["Au", "2b", 0, 0.5, 0.7266], ["Au", "4d", 0, 0.2813, 0.4947], ["Au", "4d", 0, 0.3468, 0.0038]], "relaxed_in": "r²SCAN", "starting_structure": "a calculated one from the Alexandria database"}, "ground_state": {"method": "r²SCAN", "program": "our DFT code", "energy_above_hull_meV_per_atom": 65, "magnetic_order": "none"}, "run_times": {"this_property": ["Our DFT code, r²SCAN single point with Bader charges (13 atoms, 384 k-points): 40 s on 16 vCPUs (Intel Xeon)."]}}